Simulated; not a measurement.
{"subject": "Diffusion of S in place of Co, with one Co vacancy, along the coincidence interface of Si-terminated CoSi2(111) with β-Si3N4(0001)", "series": ["Vacancies, alone or with a guest, diffusing along the coincidence interface of Si-terminated CoSi2(111) with β-Si3N4(0001), in which the moving element changes", "Diffusion of S in place of Co, with one Co vacancy, along interfaces of CoSi2 (fluorite), in which the liner or cap changes"], "method": "Plane-wave PAW r²SCAN, at a cutoff of 510 eV, with no spin–orbit coupling, zero-point energy, tunnelling or entropy. The periodic cell has 116 sites and one defect, 7.5 Å from its images. Its size is fixed, as are the atoms at its second interface, 15.3 Å away through the CoSi2 and 12.0 Å on the other side. The perfect crystal's cell has 96 sites, and meshes that are about as dense. A learned potential proposed the defect's forms and the hops between them, some of several atoms at once, from 4.5 Å into the CoSi2, where heights are negative, to 1.0 Å beyond the interface. The guest wasn't tried on the sites of the Si3N4 or inside that, where it may lie lower. An optimiser of ours then relaxed on r²SCAN's forces the forms that might be lowest, and the forms and saddles of the lowest routes, aiming at 0.03 eV/Å, on 6 k-points and with a Gaussian smearing of 0.25 eV. Those runs had no spin. It passed by those of the host's hops that the potential, corrected by the case's DFT results, put about 0.3 eV or more under their route's top. For some lesser hop it found only a path that stays under the route's top, and no saddle. Hops in which atoms pass from site to site in a ring round the cell, or that take an antisite about half its width from the rest of the defect, were left out. Each relaxed hop was traced from end to end, in steps that move no atom by more than about 1 Å, so a short one may have no points but its ends and its top. No frequencies were calculated. Each energy is a single point on 42 k-points, with a search for lower electronic states, extrapolated from a smearing of 0.15 eV. There the program solves a few k-points and interpolates to the rest, and the search's trials take a coarser mesh. The other methods are such single points on r²SCAN's deciding structures, on 42 k-points, scaled to their own volume of CoSi2: PBEsol (480 eV, lengths × 0.9993) and RPBE (480 eV, lengths × 1.0144). Lengths, charges and moments are r²SCAN's. A route is a chain of hops that carries S on without end, at least partly along the named direction, and its migration barrier is its highest point over that defect's lowest form. A guest and its vacancy or extra atom travel together, within about half the cell's width, so routes on which they part are left out. Of the host's atoms only Co was sent from site to site, so forms and routes with antisites weren't sought, though any that turned up count. They could raise or lower the barrier. Each migration barrier counts from the lowest state in its own cell, so where the interface binds the mover it can have a higher one than the crystal and still carry more.", "known_errors": "In random cases without a gap, a second search, twice as hard and on another potential, changed the easiest direction's value by 0.03 eV on average (2% of the mean value), and by over 0.1 eV in 4 of 32, and the other direction's by 0.02 eV on average (1% of the mean value), and by over 0.1 eV in 3 of 32. In tests, mostly of metals' grain boundaries, a new search in a cell of about twice the area changed the easiest direction's value by 0.15 eV on average (8% of the mean value), and by over 0.1 eV in 7 of 12, and the other direction's by 0.13 eV on average (6% of the mean value), and by over 0.1 eV in 3 of 11. One ordered boundary or interface at 0 K isn't a real one, which is more disordered and has many routes. ", "lab_check": "This sort missed its lab check, of activation energies along wires' interfaces. Differences between liners or caps were off by 0.39 eV, or 128% of their measured size. Real liners and caps are often amorphous, and ours are crystals.", "clean_interface": {"method": "r²SCAN", "surface_cells_of_wire_and_partner": [4, 1], "angle_between_their_shortest_lattice_vectors_deg": 0.0, "wire_strain_percent": 0, "partner_principal_strains_percent": [-1.2, -1.2], "wire_thickness_A": 15.3, "partner_thickness_A": 11.9, "wire_atoms_in_a_full_layer": 12, "wire_atoms_added_at_the_interface": 0, "wires_outer_layers": [{"atoms": 12, "spacing_from_the_partners_first_layer_A": 2.38}], "pairs_across_the_interface": {"Co-N": {"shortest_A": 2.93}, "Co-Si": {"shortest_A": 2.3, "within_2.84_A": {"pairs_per_nm2": 6.1, "mean_A": 2.3}}, "Si-N": {"shortest_A": 1.77, "within_2.18_A": {"pairs_per_nm2": 8.2, "mean_A": 1.8}}, "Si-Si": {"shortest_A": 2.6, "within_2.66_A": {"pairs_per_nm2": 6.1, "mean_A": 2.6}}}, "a_layer_of_the_wire": "It has 3 planes, over which its values are means. The outermost plane is 1.64 Å from the partner's first layer.", "work_of_parting_one_layer_within_the_wire_J_m2": 3.13, "found_by": "learned potentials' searches over translations and the number of the wire's formula units, with the lowest forms relaxed in r²SCAN. The orientation and termination were chosen, and the interface was kept sharp."}, "doubts": ["Some of these results are doubtful; see the notes after them."], "in_the_perfect_crystal": [{"defect": "S in place of Co, with one Co vacancy", "searched": {"PET-MAD": {"starts": 104, "forms": 58, "paths": 226}, "r²SCAN": {"forms": 4, "paths": 3, "further_tops_looked_at": 1}}, "forms": [{"form": "A", "S": {"neighbours_A": {"Si": [2.38, 2.38, 2.48, 2.49, 2.49, 2.49, 2.68, 2.69]}, "next_atom_beyond_those_A": 3.6, "Voronoi_volume_A3": 13.7, "from_the_nearest_Co_site_A": 0.21, "Bader_charge_e": -1.47}, "emptiest_Co_site_before_it_was_emptied": {"neighbours_A": {"Si": [2.3, 2.3, 2.3, 2.3, 2.3, 2.3, 2.3, 2.3]}, "next_atom_beyond_those_A": 3.76, "Voronoi_volume_A3": 10.6}, "nearest_atom_to_that_site_now_A": 1.99, "S_to_that_A": 3.97, "over_the_lowest_form_eV": {"r²SCAN": 0.0}}, {"form": "B", "S": {"neighbours_A": {"Co": [2.28, 2.28], "Si": [2.39, 2.4, 2.64, 2.73]}, "next_atom_beyond_those_A": 2.93, "Voronoi_volume_A3": 15.7, "from_the_nearest_Co_site_A": 1.8, "Bader_charge_e": -0.95}, "antisites": ["S on Si, 2.3 Å from the empty site", "Si on Co, 3.8 Å from the empty site"], "element_of_the_empty_site": "Co", "emptiest_Co_site_before_it_was_emptied": {"neighbours_A": {"Si": [2.3, 2.3, 2.3, 2.3, 2.3, 2.3, 2.3, 2.3]}, "next_atom_beyond_those_A": 3.76, "Voronoi_volume_A3": 10.6}, "nearest_atom_to_that_site_now_A": 0.05, "S_to_that_A": 2.73, "host_atoms_well_off_their_sites": 1, "over_the_lowest_form_eV": {"r²SCAN": 0.58}}, {"form": "C", "S": {"neighbours_A": {"Co": [2.18], "Si": [2.39, 2.43, 2.44, 2.47, 2.49, 2.51, 2.65]}, "next_atom_beyond_those_A": 3.65, "Voronoi_volume_A3": 12.7, "from_the_nearest_Co_site_A": 0.07, "Bader_charge_e": -1.42}, "antisites": ["Co on Si, 2.3 Å from the empty site", "Si on Co, 3.8 Å from the empty site"], "element_of_the_empty_site": "Co", "emptiest_Co_site_before_it_was_emptied": {"neighbours_A": {"Si": [2.3, 2.3, 2.3, 2.3, 2.3, 2.3, 2.3, 2.3]}, "next_atom_beyond_those_A": 3.76, "Voronoi_volume_A3": 10.6}, "nearest_atom_to_that_site_now_A": 0.11, "S_to_that_A": 3.72, "host_atoms_well_off_their_sites": 2, "over_the_lowest_form_eV": {"r²SCAN": 2.02}}], "main_hops": [{"hop": 1, "between_forms": ["C", "A"], "atoms_that_move_A": [["Co", 2.1], ["Si", 1.91]], "Co_at_the_top": {"neighbours_A": {"S": [2.27], "Si": [2.29, 2.3, 2.31, 2.38], "Co": [2.66]}, "next_atom_beyond_those_A": 3.21, "Voronoi_volume_A3": 14.5, "Bader_charge_e": -0.18}, "top_over_its_two_ends_eV": {"r²SCAN": [0.37, 2.39]}, "top_over_the_lowest_form_eV": {"r²SCAN": 2.39}}, {"hop": 2, "between_forms": ["B", "C"], "atoms_that_move_A": [["Co", 2.07], ["S", 1.73]], "S_at_the_top": {"neighbours_A": {"Co": [2.27], "Si": [2.37, 2.37, 2.39, 2.56, 2.62, 2.68, 2.83]}, "next_atom_beyond_those_A": 3.34, "Voronoi_volume_A3": 13.7, "Bader_charge_e": -1.32}, "top_over_its_two_ends_eV": {"r²SCAN": [1.8, 0.37]}, "top_over_the_lowest_form_eV": {"r²SCAN": 2.39}}, {"hop": 3, "between_forms": ["C", "C"], "atoms_that_move_A": [["Si", 1.82], ["Si", 1.82]], "Si_at_the_top": {"neighbours_A": {"Co": [2.21], "Si": [2.33, 2.34, 2.49, 2.5, 2.62, 2.75]}, "next_atom_beyond_those_A": 3.04, "Voronoi_volume_A3": 14.1, "Bader_charge_e": -0.12}, "top_over_its_two_ends_eV": {"r²SCAN": [0.39, 0.39]}, "top_over_the_lowest_form_eV": {"r²SCAN": 2.41}}], "lowest_route_in_any_direction": {"hops_in_a_repeat": 10, "repeat_A": 3.76, "highest_hop": 3, "migration_barrier_eV": {"r²SCAN": 2.41, "PBEsol": 2.34, "RPBE": 2.1}}}], "at_the_interface": [{"defect": "S in place of Co, with one Co vacancy", "searched": {"PET-MAD": {"starts": 269, "forms": 136, "paths": 412}, "r²SCAN": {"forms": 23, "paths": 20, "further_tops_looked_at": 21}}, "forms": [{"form": "A", "S": {"height_A": -1.13, "neighbours_A": {"Si": [2.26, 2.31, 2.42, 2.59, 2.75]}, "next_atom_beyond_those_A": 2.92, "Voronoi_volume_A3": 15.9, "from_the_nearest_Co_site_A": 0.65, "Bader_charge_e": -1.38}, "emptiest_Co_site_before_it_was_emptied": {"height_A": -1.49, "neighbours_A": {"Si": [2.24, 2.24, 2.27, 2.3, 2.3, 2.35, 2.36, 2.42]}, "next_atom_beyond_those_A": 2.93, "Voronoi_volume_A3": 10.7}, "nearest_atom_to_that_site_now_A": 1.25, "S_to_that_A": 3.18, "host_atoms_well_off_their_sites": 1, "over_the_lowest_form_eV": {"r²SCAN": 0.0}}, {"form": "B", "S": {"height_A": -1.33, "neighbours_A": {"Si": [2.2, 2.27, 2.42, 2.58]}, "next_atom_beyond_those_A": 2.89, "Voronoi_volume_A3": 16.2, "from_the_nearest_Co_site_A": 0.78, "Bader_charge_e": -1.45}, "emptiest_Co_site_before_it_was_emptied": {"height_A": -1.49, "neighbours_A": {"Si": [2.24, 2.24, 2.27, 2.3, 2.3, 2.35, 2.36, 2.42]}, "next_atom_beyond_those_A": 2.93, "Voronoi_volume_A3": 10.7}, "nearest_atom_to_that_site_now_A": 2.17, "S_to_that_A": 2.8, "over_the_lowest_form_eV": {"r²SCAN": 0.03}}, {"form": "C", "S": {"height_A": -0.7, "neighbours_A": {"Co": [2.07], "Si": [2.11, 2.18, 2.46], "N": [2.61]}, "next_atom_beyond_those_A": 3.06, "Voronoi_volume_A3": 14.8, "from_the_nearest_Co_site_A": 1.32}, "emptiest_Co_site_before_it_was_emptied": {"height_A": -1.49, "neighbours_A": {"Si": [2.24, 2.24, 2.27, 2.3, 2.3, 2.35, 2.36, 2.42]}, "next_atom_beyond_those_A": 2.93, "Voronoi_volume_A3": 10.7}, "nearest_atom_to_that_site_now_A": 1.82, "S_to_that_A": 3.38, "over_the_lowest_form_eV": {"r²SCAN": 2.03}}, {"form": "D", "S": {"height_A": -1.24, "neighbours_A": {"Co": [2.03], "Si": [2.18, 2.3, 2.31]}, "next_atom_beyond_those_A": 2.96, "Voronoi_volume_A3": 15.5, "from_the_nearest_Co_site_A": 0.84, "Bader_charge_e": -1.28}, "emptiest_Co_site_before_it_was_emptied": {"height_A": -1.49, "neighbours_A": {"Si": [2.24, 2.24, 2.27, 2.3, 2.3, 2.35, 2.36, 2.42]}, "next_atom_beyond_those_A": 2.93, "Voronoi_volume_A3": 10.7}, "nearest_atom_to_that_site_now_A": 1.87, "S_to_that_A": 2.78, "host_atoms_well_off_their_sites": 1, "over_the_lowest_form_eV": {"r²SCAN": 2.11}}], "main_hops": [{"hop": 1, "between_forms": ["one that isn't listed", "one that isn't listed"], "atoms_that_move_A": [["Co", 2.44]], "Co_at_the_top": {"height_A": -2.5, "neighbours_A": {"Si": [2.12, 2.15, 2.15], "S": [2.16]}, "next_atom_beyond_those_A": 2.51, "Voronoi_volume_A3": 12.9}, "top_over_the_lowest_form_eV": {"r²SCAN": 2.74}}, {"hop": 2, "between_forms": ["C", "D"], "atoms_that_move_A": [["Co", 1.87], ["S", 1.7]], "S_at_the_top": {"height_A": -0.16, "neighbours_A": {"Co": [2.08], "Si": [2.2, 2.2]}, "next_atom_beyond_those_A": 2.42, "Voronoi_volume_A3": 13.2, "Bader_charge_e": -1.28}, "top_over_its_two_ends_eV": {"r²SCAN": [0.79, 0.71]}, "top_over_the_lowest_form_eV": {"r²SCAN": 2.82}}], "lowest_route_along_[-101]": {"highest_hop": 2, "migration_barrier_eV": {"r²SCAN": 2.82, "PBEsol": 2.59, "RPBE": 2.59}}, "lowest_route_along_[1-21]": {"highest_hop": 2, "migration_barrier_eV": {"r²SCAN": 2.82, "PBEsol": 2.59, "RPBE": 2.59}}}], "result": {"in the perfect crystal": {"migration_barrier_eV": {"r²SCAN": 2.41, "PBEsol": 2.34, "RPBE": 2.1}}, "along [-101]": {"migration_barrier_eV": {"r²SCAN": 2.82, "PBEsol": 2.59, "RPBE": 2.59}}, "along [1-21]": {"migration_barrier_eV": {"r²SCAN": 2.82, "PBEsol": 2.59, "RPBE": 2.59}}, "segregation_energy_eV_negative_if_bound": {"r²SCAN": -0.81, "PBEsol": -0.7, "RPBE": -0.74}, "easiest_top_over_the_lowest_state_in_the_perfect_crystal_eV": {"r²SCAN": 2.01, "PBEsol": 1.89, "RPBE": 1.85}, "easiest_direction_less_the_perfect_crystal_eV": {"r²SCAN": 0.41, "PBEsol": 0.25, "RPBE": 0.49}, "agreement": "The methods agree on the sign. In r²SCAN, PBEsol and RPBE the migration barrier is higher along the interface. They span 0.24 eV, or 49% of the largest.", "with_the_segregation_energy_counted": {"about": "That difference plus the segregation energy is the change in the activation energy of the flux that this defect carries, while it's dilute and in equilibrium with the perfect crystal. A strongly bound one soon fills its sites, and then gains less. Another defect may carry more.", "easiest_direction_less_the_perfect_crystal_eV": {"r²SCAN": -0.4, "PBEsol": -0.45, "RPBE": -0.25}, "agreement": "The methods agree on the sign. In r²SCAN, PBEsol and RPBE that flux has a lower activation energy along the interface. They span 0.20 eV, or 44% of the largest."}, "log10_rates": {"about": "The common logarithm of (kT/h) exp(−E/kT), per second, with that migration barrier as E. The prefactor is assumed, and entropies and correlation are left out, so it may be off by a few powers of ten. It's for a defect that is already there.", "at_100_C": {"easiest direction": {"r²SCAN": -25.2, "PBEsol": -22.1, "RPBE": -22.1, "spread": 3.1}, "perfect crystal": {"r²SCAN": -19.7, "PBEsol": -18.7, "RPBE": -15.5, "spread": 4.2}}, "at_400_C": {"easiest direction": {"r²SCAN": -8.0, "PBEsol": -6.2, "RPBE": -6.2, "spread": 1.8}, "perfect crystal": {"r²SCAN": -4.9, "PBEsol": -4.4, "RPBE": -2.6, "spread": 2.3}}}}, "structures": {"of": "S in place of Co, with one Co vacancy, at the interface, relaxed in r²SCAN", "cell_A": [[7.5171, 0.0, 0.0], [-3.7586, 6.51, 0.0], [3.7586, -2.17, 27.2728]], "interface_at_z_A": 13.64, "symbols": "Si Si Si Si Si Si Si Si Si Si Si N N N N Si Si Si N N N N Co Co Co Co Si Si Si Si Si Si Si Si Si Si Si Si Si Si Si Si Si Si Si Si Si Si Si Si Si Si Si Si Si Si Si Si Si Si Si N N N N Si Si Si N N N N Si Si Si N N N N Si Si Si N N N N Si Si Si N N N N Si Si Si N N N N Co Co Co Co Co Co Co Co Co Co Co Co Co Co S", "lowest_form_A": [[5.54, -0.91, 26.28], [3.76, 2.17, 26.64], [9.3, -1.26, 26.28], [7.71, 2.17, 26.28], [0.17, 2.18, 0.62], [-1.96, 5.28, 0.62], [3.76, 2.17, 0.52], [1.78, 5.57, 0.62], [7.67, 2.65, 23.22], [5.14, -1.19, 23.22], [9.73, -1.46, 23.22], [-0.0, 4.34, 23.22], [6.12, 1.93, 23.26], [2.78, 4.34, 23.26], [2.37, 0.25, 23.26], [3.59, 3.98, 24.78], [2.27, 1.12, 24.78], [5.4, 1.41, 24.78], [3.76, 2.17, 24.77], [8.94, -1.88, 24.66], [8.43, 2.18, 24.66], [5.17, -0.29, 24.66], [-0.0, 4.34, 27.21], [9.51, 0.84, 27.04], [7.25, -2.15, 27.04], [5.78, 1.31, 27.04], [3.73, -0.05, 2.11], [1.95, 3.23, 2.1], [7.54, -0.07, 2.19], [5.68, 3.14, 2.1], [1.94, 0.98, 3.64], [0.04, 4.26, 3.65], [5.68, 1.04, 3.63], [3.76, 4.26, 3.64], [1.93, 5.3, 5.17], [3.82, 2.04, 5.16], [-1.81, 5.28, 5.17], [0.07, 2.04, 5.16], [3.83, -0.15, 6.72], [1.95, 3.1, 6.71], [7.59, -0.13, 6.66], [5.71, 3.11, 6.69], [3.92, 4.17, 8.18], [5.74, 0.92, 8.16], [0.06, 4.13, 8.23], [1.98, 0.88, 8.22], [2.03, 5.19, 9.41], [3.85, 1.94, 9.59], [-1.83, 5.29, 9.84], [0.12, 1.98, 9.78], [5.68, 3.11, 11.26], [7.37, -0.06, 11.24], [1.76, 3.47, 11.24], [4.74, -0.45, 11.25], [3.43, 4.06, 12.84], [5.84, 1.09, 13.22], [-0.22, 4.45, 12.44], [1.69, 0.72, 12.91], [0.14, 2.7, 14.41], [5.24, -0.89, 14.5], [5.77, 5.16, 14.38], [0.02, 4.57, 14.27], [6.08, 2.1, 14.65], [2.72, 4.41, 14.44], [2.17, 0.34, 14.56], [3.51, 3.94, 15.92], [2.29, 1.27, 15.96], [5.26, 1.61, 16.05], [3.69, 2.25, 15.93], [5.09, 4.63, 15.91], [0.94, 2.33, 15.93], [5.13, -0.11, 16.02], [0.16, 2.74, 17.41], [5.1, -1.08, 17.44], [5.88, 5.1, 17.37], [-0.05, 4.44, 17.37], [6.11, 2.04, 17.48], [2.73, 4.42, 17.4], [2.28, 0.3, 17.4], [3.52, 3.92, 18.86], [2.35, 1.2, 18.87], [5.3, 1.55, 18.92], [3.72, 2.22, 18.87], [5.09, 4.63, 18.84], [0.96, 2.23, 18.86], [5.13, -0.16, 18.9], [7.7, 2.68, 20.33], [5.11, -1.12, 20.33], [9.67, -1.45, 20.3], [-0.03, 4.38, 20.3], [6.13, 1.98, 20.36], [2.74, 4.38, 20.33], [2.33, 0.26, 20.32], [3.56, 3.89, 21.79], [2.37, 1.17, 21.8], [5.31, 1.5, 21.81], [3.74, 2.18, 21.8], [5.12, 4.61, 21.77], [0.97, 2.17, 21.77], [5.15, -0.21, 21.79], [-1.86, 5.31, 2.87], [0.08, 2.1, 2.86], [1.87, 5.39, 2.86], [3.79, 2.1, 2.86], [0.07, 4.19, 5.96], [1.96, 0.94, 5.93], [3.82, 4.2, 5.92], [5.69, 0.95, 5.91], [2.02, 3.03, 9.04], [3.87, -0.2, 9.08], [5.71, 3.03, 9.06], [7.61, -0.16, 8.97], [0.12, 2.14, 12.18], [5.19, 5.1, 12.18], [3.82, 1.82, 12.51]], "top_of_the_easiest_route_A": [[5.54, -0.91, 26.28], [3.76, 2.17, 26.64], [9.3, -1.26, 26.28], [7.71, 2.17, 26.28], [0.17, 2.18, 0.62], [-1.96, 5.28, 0.62], [3.76, 2.17, 0.52], [1.78, 5.57, 0.62], [7.67, 2.65, 23.22], [5.14, -1.19, 23.22], [9.73, -1.46, 23.22], [-0.0, 4.34, 23.22], [6.12, 1.93, 23.26], [2.78, 4.34, 23.26], [2.37, 0.25, 23.26], [3.59, 3.98, 24.78], [2.27, 1.12, 24.78], [5.4, 1.41, 24.78], [3.76, 2.17, 24.77], [8.94, -1.88, 24.66], [8.43, 2.18, 24.66], [5.17, -0.29, 24.66], [-0.0, 4.34, 27.21], [9.51, 0.84, 27.04], [7.25, -2.15, 27.04], [5.78, 1.31, 27.04], [3.64, 0.08, 2.09], [1.85, 3.36, 2.1], [7.44, 0.08, 2.19], [5.58, 3.26, 2.1], [1.82, 1.14, 3.65], [-0.08, 4.43, 3.61], [5.58, 1.19, 3.63], [3.65, 4.42, 3.63], [1.76, 5.57, 5.13], [3.62, 2.3, 5.16], [-2.01, 5.56, 5.14], [-0.12, 2.31, 5.16], [3.62, 0.15, 6.71], [1.73, 3.4, 6.66], [7.37, 0.16, 6.71], [5.51, 3.4, 6.59], [3.58, 4.6, 8.17], [5.47, 1.25, 8.17], [-0.17, 4.58, 8.16], [1.67, 1.25, 8.22], [1.7, 5.59, 9.75], [3.6, 2.44, 9.39], [-2.12, 5.55, 9.77], [-0.2, 2.4, 9.62], [5.32, 3.22, 11.06], [7.23, -0.04, 11.4], [1.8, 3.46, 11.24], [3.49, -0.32, 11.3], [3.53, 4.16, 12.88], [5.7, 0.77, 13.12], [-0.25, 4.05, 12.29], [1.9, 0.93, 13.06], [0.45, 2.36, 14.46], [5.15, -1.12, 14.47], [5.86, 5.02, 14.37], [0.05, 4.17, 14.14], [6.45, 1.57, 14.55], [2.79, 4.39, 14.5], [2.44, 0.15, 14.61], [3.61, 3.84, 15.95], [2.53, 1.1, 16.04], [5.46, 1.39, 15.98], [3.9, 2.14, 16.04], [5.21, 4.49, 15.91], [1.17, 2.17, 16.02], [5.09, -0.3, 16.0], [0.29, 2.58, 17.43], [5.16, -1.21, 17.44], [5.99, 4.96, 17.39], [0.04, 4.27, 17.38], [6.26, 1.83, 17.43], [2.82, 4.34, 17.41], [2.42, 0.15, 17.47], [3.59, 3.83, 18.88], [2.44, 1.1, 18.91], [5.38, 1.45, 18.88], [3.81, 2.13, 18.88], [5.17, 4.52, 18.86], [1.06, 2.13, 18.9], [5.18, -0.26, 18.88], [7.75, 2.61, 20.33], [5.16, -1.17, 20.33], [9.72, -1.52, 20.32], [0.02, 4.31, 20.31], [6.18, 1.91, 20.34], [2.79, 4.33, 20.33], [2.39, 0.18, 20.36], [3.58, 3.86, 21.81], [2.39, 1.15, 21.81], [5.34, 1.47, 21.8], [3.77, 2.16, 21.8], [5.14, 4.56, 21.78], [1.0, 2.14, 21.79], [5.18, -0.24, 21.78], [-1.98, 5.45, 2.85], [-0.02, 2.26, 2.86], [1.78, 5.54, 2.85], [3.68, 2.24, 2.86], [-0.12, 4.51, 5.89], [1.74, 1.21, 5.96], [3.62, 4.5, 5.92], [5.5, 1.21, 5.91], [1.67, 3.49, 8.98], [3.56, 0.21, 9.14], [5.49, 3.48, 8.84], [7.31, 0.23, 9.15], [3.44, 1.84, 11.48], [5.26, 5.26, 12.16], [3.98, 2.09, 13.47]]}, "notes_on_the_results": {"doubts": ["For S in place of Co, with one Co vacancy, in the perfect crystal: its route in any direction passes a form with an atom on another element's site, and such routes weren't sought systematically.", "This cell is only 7.5 Å wide, so its energies depend on the coverage. "]}, "run_times": ["search for forms and paths on the learned potential PET-MAD (115 atoms): 6,881 s on 16 vCPUs (AMD EPYC).", "r²SCAN relaxations of forms, paths and saddles in the DFT code, 17 runs (115 atoms): 19 to 165 s each on one H100.", "force constants on the learned potential PET-MAD, from which DFT's optimiser starts, 12 runs (115 atoms): 37 to 205 s each on 8 vCPUs (AMD EPYC, Intel Xeon).", "search for forms and paths on the learned potential PET-MAD, 20 runs (95 to 115 atoms): 4 to 4,247 s each on 8 vCPUs (AMD EPYC, Intel Xeon).", "r²SCAN single point, with a search for lower electronic states, in the DFT code, 14 runs (95 to 116 atoms): 340 to 1,020 s each on 8 vCPUs (AMD EPYC, AMD EPYC 9755, Intel Xeon).", "PBEsol stresses of the perfect crystal, for its lattice, in the DFT code (3 atoms): 6 s on 16 vCPUs (AMD EPYC).", "PBEsol single point, with a search for lower electronic states, in the DFT code, 8 runs (95 to 116 atoms): 219 to 567 s each on 8 vCPUs (AMD EPYC, AMD EPYC 9755).", "RPBE stresses of the perfect crystal, for its lattice, in the DFT code (3 atoms): 6 s on 16 vCPUs (AMD EPYC).", "RPBE single point, with a search for lower electronic states, in the DFT code, 8 runs (95 to 116 atoms): 174 to 592 s each on 8 vCPUs (AMD EPYC, AMD EPYC 9755).", "r²SCAN relaxations of forms, paths and saddles in the DFT code, 10 runs (95 atoms): 90 to 1,201 s each on 8 vCPUs (AMD EPYC, Intel Xeon)."]}